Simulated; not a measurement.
{"formula": "TlV3O8", "space_group": "P2_1/m", "property": "spin–orbit splittings at the band edges", "method": {"name": "r²SCAN with spin–orbit coupling", "program": "dft", "known_error": "In our tests on 11 semiconductors with no atom heavier than tellurium, r²SCAN's split-off energies were typically 5% under the measured ones (in Carrier and Wei, arXiv:cond-mat/0403409), while its gaps are usually too narrow, and its spin splittings have had only one test against measurement (Sakano et al., arXiv:1205.3005)."}, "notes": ["The bands, and so the gap, were made self-consistent with spin–orbit coupling, with no atom moved.", "The crystal has an inversion, which with time reversal keeps every level twofold, so no band's spins are split.", "Coordinates of k are in the reciprocal axes of the conventional cell.", "The remaining notes are on the crystal's structure and ground state.", "The gap in r²SCAN is typically 20 to 30% too narrow, by our tests."], "caution": "The crystal's structure or ground state is in some doubt; see the notes after the results.", "values": {"r²SCAN_gap_without_the_coupling_eV": 1.98, "r²SCAN_gap_with_the_coupling_eV": 1.97, "valence_top_at": "zone-boundary point k = (0.5, 0, −0.5)", "conduction_bottom_at": "zone-boundary point k = (0.5, 0, −0.5)", "valence_spin_splitting_meV": 0, "valence_spin_splitting_coefficient_α_eV_Å": 0, "conduction_spin_splitting_meV": 0, "conduction_spin_splitting_coefficient_α_eV_Å": 0}, "structure": {"cell": {"a": 5.016, "b": 8.409, "c": 7.85, "beta": 98.09}, "sites": [["Tl", "2e", 0.0274, 0.25, 0.4418], ["V", "2e", 0.0746, 0.25, 0.9291], ["V", "4f", 0.4442, 0.5544, 0.1838], ["O", "2e", 0.4114, 0.25, 0.7454], ["O", "2e", 0.8896, 0.25, 0.0777], ["O", "4f", 0.1207, 0.6005, 0.2262], ["O", "4f", 0.3185, 0.0879, 0.9946], ["O", "4f", 0.4232, 0.5634, 0.6688]], "relaxed_in": "r²SCAN", "starting_structure": "a measured one from the Crystallography Open Database"}, "ground_state": {"method": "r²SCAN", "program": "dft", "energy_above_hull_meV_per_atom": 0, "magnetic_order": "none"}, "notes_on_the_results": {"notes": ["Without the coupling, neither edge is a threefold level that lies clear of the other bands, so no split-off energy is given.", "The remaining notes are on the crystal's structure and ground state.", "Learned potentials relaxed some other structures of this formula and put them higher, and DFT didn't calculate them, so one may still be lower."]}, "run_times": {"this_property": ["r²SCAN+SOC single point with band energies (24 atoms, 36 k-points, with a search for the band edges over many further k-points): 33 s on 16 vCPUs (AMD EPYC)."]}}